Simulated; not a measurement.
{"formula": "Cs4Mg3H10", "space_group": "Cmce", "property": "lattice thermal conductivity", "of": {"temperature_K": 300}, "method": {"name": "the phonons' Boltzmann equation with three-phonon, four-phonon and isotope scattering, and wave-like tunnelling between branches, on forces from r²SCAN", "program": "The DFT code, phono3py 4.13 and FourPhonon 1.3, with our own scripts for the force constants", "known_error": "In our test of r²SCAN near 300 K on 44 crystals that are bonded in three dimensions, it lay typically 13% above single crystals' measured values and 50% above polycrystals', and one in ten was off by a factor of 2. None of those was a metal or a magnet, or held hydrogen."}, "notes": ["The conductivity is a mean over directions, for the perfect lattice as it is at 0 K, whether or not that survives to this temperature.", "The force constants were fitted to the forces in 44 randomly displaced supercells, with Born charges found by perturbation theory with r²SCAN.", "The strongest bonds set the cubic forces' share, which says little of a loosely held atom.", "The carriers' medians are weighted by the heat that each mode carries, and that of the free path needn't be the product of the other two. These medians follow whichever modes still carry the heat, so more scattering can raise them.", "Branches are counted from the lowest at each wavevector.", "The phonons' mesh has 162 wavevectors, and a listed mode's share of the heat is that of all its equivalent wavevectors together. The modes nearest Γ also stand for the longer waves that the mesh misses, so their shares, and those of the lowest frequencies, depend on the mesh.", "Tunnelling between branches is in the conductivity, and is left out of the shares of the heat and of the medians.", "Hydrogen's zero-point motion is large, and its effect on the force constants is left out. In our test, r²SCAN gave LiH 1.5 times its measured conductivity, and NaH 3 times a pressed pellet's.", "An element's sites are numbered in the order in which the structure lists them.", "Wavevectors q are in the reciprocal axes of the conventional cell.", "The remaining notes are on the crystal's structure and ground state.", "The measured crystal that matches it was made under high pressure, and may be only metastable at normal pressure.", "The gap in r²SCAN is typically 20 to 30% too narrow, by our tests."], "structure": {"cell": {"a": 6.236, "b": 14.729, "c": 13.708}, "sites": [["Cs", "8f", 0, 0.0464, 0.3609], ["Cs", "8f", 0, 0.2459, 0.1056], ["Mg", "4a", 0, 0, 0], ["Mg", "8f", 0, 0.1168, 0.8441], ["H", "8e", 0.25, 0.3918, 0.25], ["H", "8f", 0, 0.0235, 0.1416], ["H", "8f", 0, 0.2448, 0.8535], ["H", "16g", 0.2056, 0.0945, 0.9603]], "relaxed_in": "r²SCAN", "starting_structure": "a calculated one from the Materials Project"}, "values": {"conductivity_W_per_m_K": 1.9, "conductivity_by_axis_W_per_m_K": {"a": 2.8, "b": 1.6, "c": 1.4}, "isotopically_pure_conductivity_W_per_m_K": 2.0, "conductivity_in_100_nm_grains_W_per_m_K": 1.3, "conductivity_by_axis_within_one_100_nm_grain_W_per_m_K": {"a": 1.9, "b": 1.1, "c": 1.1}, "frequency_below_which_heat_is_carried_in_100_nm_grains_cm-1": {"50%": 36, "90%": 74}, "percent_of_heat_by_the_lowest_three_branches_in_100_nm_grains": 50, "lattice_thermal_diffusivity_mm2_per_s": 1.4, "isochoric_heat_capacity_MJ_per_m3_K": 1.34, "heat_carriers": {"median_free_path_nm": 42, "median_speed_km_per_s": 1.8, "median_lifetime_ps": 27, "percent_of_heat_capacity_that_carries_half_the_heat": 0.99}, "frequency_below_which_heat_is_carried_cm-1": {"50%": 34, "90%": 62}, "percent_of_heat_by_frequency_cm-1": {"0 to 20": 10, "20 to 40": 58, "40 to 60": 21, "60 to 80": 5, "80 to 100": 0, "100 to 120": 0, "120 to 140": 1, "140 to 160": 0, "160 to 180": 1, "over 180": 4}, "percent_of_heat_by_branch": {"1": 20, "2": 20, "3": 18, "4": 10, "5": 9, "6": 3, "7 to 102": 20}, "modes_that_carry_the_most_heat": [{"branch": 3, "at": "q = (1/9, 1/3, 0)", "equivalent_wavevectors": 4, "frequency_cm-1": 31, "speed_km_per_s": 3.0, "lifetime_ps": 38, "percent_of_heat": 5.0}, {"branch": 3, "at": "q = (1/9, 0, 0)", "equivalent_wavevectors": 2, "frequency_cm-1": 22, "speed_km_per_s": 3.5, "lifetime_ps": 56, "percent_of_heat": 4.4}, {"branch": 3, "at": "q = (0, 1/3, 0)", "equivalent_wavevectors": 2, "frequency_cm-1": 25, "speed_km_per_s": 3.1, "lifetime_ps": 42, "percent_of_heat": 3.8}, {"branch": 4, "at": "q = (1/9, 0, 1/3)", "equivalent_wavevectors": 4, "frequency_cm-1": 34, "speed_km_per_s": 2.1, "lifetime_ps": 45, "percent_of_heat": 3.2}, {"branch": 5, "at": "q = (1/9, 1/3, 1/3)", "equivalent_wavevectors": 8, "frequency_cm-1": 40, "speed_km_per_s": 1.9, "lifetime_ps": 28, "percent_of_heat": 2.7}, {"branch": 4, "at": "q = (2/9, 0, 0)", "equivalent_wavevectors": 2, "frequency_cm-1": 40, "speed_km_per_s": 2.8, "lifetime_ps": 56, "percent_of_heat": 2.4}, {"branch": 1, "at": "q = (1/9, 1/3, 1/3)", "equivalent_wavevectors": 8, "frequency_cm-1": 25, "speed_km_per_s": 1.7, "lifetime_ps": 29, "percent_of_heat": 2.3}, {"branch": 2, "at": "q = (1/9, 0, 0)", "equivalent_wavevectors": 2, "frequency_cm-1": 12, "speed_km_per_s": 2.0, "lifetime_ps": 89, "percent_of_heat": 2.2}], "heat_capacity_weighted_anharmonic_linewidth_percent_of_frequency": 3.5, "cubic_forces_at_classical_thermal_displacements_percent_of_harmonic": 22, "four_phonon_percent_of_heat_carrying_phonons_scattering": 14, "tunnelling_percent_of_conductivity": 10}, "ground_state": {"method": "r²SCAN", "program": "dft", "energy_above_hull_meV_per_atom": 0, "magnetic_order": "none"}, "notes_on_the_results": {"notes": ["The conductivity would be 23% higher without four-phonon scattering, and unchanged in the relaxation-time approximation.", "Our own correction for the longest sound waves, which phono3py's mesh samples poorly, gives 14% of the conductivity.", "The grains' walls are taken to scatter every phonon. The conductivity in grains includes 0.19 W/(m K) of tunnelling, which was calculated again with the walls' scattering added to the modes' widths. The values by axis within one grain include tunnelling.", "Tunnelling isn't calculated again for the mean values without four-phonon scattering and with one isotope of each element, but is held at 0.19 W/(m K).", "By the fitted force constants, the lowest optical mode at Γ is 34 cm⁻¹, with 95% of its kinetic energy on Cs (51% on Cs2 and 44% on Cs1); and the lowest mode of the waves that double the cell, at q = (0, 0, 1/2), is 23 cm⁻¹, moving the atoms mostly along b, with 90% of its kinetic energy on Cs (49% on Cs2 and 42% on Cs1). Under 40 cm⁻¹ the fit can be off by tens of cm⁻¹, and can hide a weak instability. A mode can be low because its atoms are heavy, so these shares needn't show which atom is held most loosely.", "A separate calculation of its harmonic spectrum, by frozen waves, found no imaginary mode at its own wavevectors."]}, "run_times": {"this_property": ["Drawing of randomly displaced supercells: 2 s on 4 vCPUs (AMD EPYC).", "r²SCAN single point, 48 runs: from 9 s (102 atoms, 4 k-points) to 55 s (170 atoms, 2 k-points) on 16 vCPUs, summing to 15 min.", "r²SCAN DFPT permittivity and Born charges with their ground state (34 atoms, 16 k-points, further k-points of its own for the field's response): 19 s on 16 vCPUs (AMD EPYC).", "phono3py and FourPhonon, phonon Boltzmann transport with three-phonon scattering and randomly sampled four-phonon processes, after a fit of force constants to given forces (34 atoms, 162 three-phonon q-points): 6.4 min on 16 vCPUs (Intel Xeon).", "Together these used 5.8 vCPU-hours."]}}